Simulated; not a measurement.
{"formula": "RbSnF5", "space_group": "C2/c", "property": "Mössbauer parameters", "of": {"nucleus": "119Sn"}, "method": {"name": "r²SCAN", "program": "dft", "known_error": "In our tests its isomer shifts missed 27 measured ones by 0.12 mm/s on average, and its splittings were typically a quarter off, and too large for tin(II)."}, "notes": ["The parameters are for atoms at rest. Velocities are for the γ ray of 23.87 keV. The splitting has the sign of eQVzz, for the excited level's tabulated quadrupole moment Q of −132 mb (Stone, IAEA, INDC(NDS)-0833, 2021).", "The isomer shift is against CaSnO₃ or SnO₂, from the density at the nucleus by a straight line that is fitted to the measured shifts of 27 sites. How well it ranks similar crystals hasn't been tested.", "Spin–orbit coupling is left out, which can move the gradients at and beside Sn. In our tests it moved some heavy elements' by next to nothing, and Bi's in Bi₂Se₃ by over half.", "The remaining notes are on the crystal's structure and ground state.", "The gap of a halide in r²SCAN is typically 25 to 35% too narrow, by our tests."], "structure": {"cell": {"a": 10.136, "b": 7.696, "c": 8.196, "beta": 113.09}, "sites": [["Rb", "4e", 0, 0.474, 0.25], ["Sn", "4a", 0, 0, 0], ["F", "4e", 0, 0.0405, 0.25], ["F", "8f", 0.0099, 0.2515, 0.9775], ["F", "8f", 0.2065, 0.0131, 0.6017]], "relaxed_in": "r²SCAN", "starting_structure": "a calculated one from the Alexandria database"}, "values": {"sites": {"Sn": {"isomer_shift_mm_per_s": -0.21, "quadrupole_splitting_mm_per_s": -1.81, "Vzz_1e21_V_per_m2": 21.6, "asymmetry": 0.24, "Vzz_axis": "towards a neighbouring F"}}}, "ground_state": {"method": "r²SCAN", "program": "dft", "energy_above_hull_meV_per_atom": 18, "magnetic_order": "none"}, "notes_on_the_results": {"notes": ["By Löwdin's projections, Sn's valence shell holds 0.71 s and 1.18 p electrons, of which the p orbital along the axis of Vzz holds 0.39 electrons, and the two across it 0.39 each on average. These counts move charge from anions to cations, so they compare only between sites with like neighbours, and to about 0.03 electron. In our tests an imbalance of under 0.2 electron followed the gradient poorly. In a few test crystals an s electron was worth about +3.6 mm/s of shift, and a p electron −0.4.", "The remaining notes are on the crystal's structure and ground state.", "The crystal lies 18 meV per atom above another structure of this formula, one built by analogy with a form of RbIrF₅, in space group C2/c too but 16% smaller in volume."]}, "run_times": {"this_property": ["r²SCAN single point with electric field gradients (14 atoms, 144 k-points): 8 s on 16 vCPUs (Intel Xeon).", "r²SCAN single point (14 atoms, 144 k-points): 8 s on 16 vCPUs (AMD EPYC).", "Together these used 4.3 vCPU-minutes."]}}